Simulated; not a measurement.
{"formula": "SrMoF7", "space_group": "P2_1", "property": "magnetic ordering temperature, exchange couplings and magnons", "method": {"name": "r²SCAN+U (U = 2.7 eV on Mo) fit to collinear orders' energies, with a classical Monte Carlo", "program": "The DFT code and UppASD 6.0.2", "known_error": "On oxides and fluorides with a U it was mostly too low, and came within a quarter of the measured ordering temperature for 7 of 9 in our first test but only 1 of 11 in a second, where it gave 0.1 to 2 times the measured one, and it was far too high for a ferromagnetic iodide."}, "notes": ["These values belong to the calculated collinear order, which may well not be the real one, and another order would have others.", "The couplings are from the energies of collinear orders, with the relaxed crystal held. 17 runs were made, in cells of up to 36 atoms. The k-meshes have 24 to 40 points.", "The Curie–Weiss temperature is much rougher than an ordering temperature, and can have the wrong sign where couplings compete.", "A coupling's neighbours are the number of such pairs that an atom of its first site has, on average.", "With the same couplings, quantum spins S would have mean-field and Curie–Weiss temperatures (S + 1)/S times as large as these classical ones.", "With a U the couplings and magnons may still be too strong. Classical spins order too low, which can hide that in the temperature.", "The remaining notes are on the crystal's structure and ground state.", "The gap in r²SCAN+U may be too narrow, but a U on Mo or W can also open a gap in a crystal that is really a metal.", "r²SCAN+U can choose the wrong magnetic order, or give one to a crystal that really has none.", "A U can give moments to a compound with one d electron that really has none, as it does the metal SrVO₃, and VO₂, whose ions really pair.", "With a U, an order of the d orbitals can distort a crystal far more than it really does."], "caution": "The crystal's structure or ground state is in some doubt; see the notes after the results.", "values": {"curie_temperature_K": 1.0, "mean_field_temperature_K": 1.5, "curie_weiss_temperature_K": 1.5, "model_keeps_the_order": true, "magnon_bandwidth_meV": 1.6, "spin_wave_stiffness_meV_Å2": 2.7, "exchange_stiffness_pJ_per_m": 0.01, "mean_spins_with_what_they_induce_μB": {"Mo": 1.0}, "chief_couplings": [{"pair": "Mo–Mo", "distance_Å": 4.63, "neighbours": 2, "J_meV": 0.07}, {"pair": "Mo–Mo", "distance_Å": 4.89, "neighbours": 2, "J_meV": 0.02}, {"pair": "Mo–Mo", "distance_Å": 5.2, "neighbours": 2, "J_meV": 0.11}, {"pair": "Mo–Mo", "distance_Å": 6.65, "neighbours": 4, "J_meV": 0.0}]}, "structure": {"cell": {"a": 4.887, "b": 7.178, "c": 6.654, "beta": 95}, "sites": [["Sr", "2a", 0.0334, 0, 0.3129], ["Mo", "2a", 0.4624, 0.9955, 0.7795], ["F", "2a", 0.1708, 0.9812, 0.9515], ["F", "2a", 0.1949, 0.8224, 0.6368], ["F", "2a", 0.2004, 0.1807, 0.6486], ["F", "2a", 0.302, 0.2836, 0.198], ["F", "2a", 0.309, 0.7107, 0.2279], ["F", "2a", 0.364, 0.5101, 0.9441], ["F", "2a", 0.4324, 0.4987, 0.4982]], "relaxed_in": "r²SCAN+U (U = 2.7 eV on Mo)", "starting_structure": "a guess, made by putting other elements into another crystal's structure, and relaxing or resizing it with learned potentials"}, "ground_state": {"method": "r²SCAN+U", "program": "dft", "energy_above_hull_meV_per_atom": 0, "magnetic_order": "ferromagnetic", "kind_of_order_is_decided_in_this_method": false}, "notes_on_the_results": {"notes": ["They are fitted to E = −Σ J e·e over pairs of unit vectors, so a positive J favours parallel spins. There are 7 couplings, out to 7.2 Å, which take in those of longer bonds. Of the couplings, 2 are too small to tell from none, and taken as none. The fit has no separate term for one bond within that reach. The fit misses the energies by 0.00 meV per spin, where those energies span 0.41 meV per spin.", "All of one atom's couplings add up to: Mo +0.40 meV.", "In the model this order is stable against every small turn, so no spiral, canting or other order lies lower.", "The magnons are from linear spin-wave theory without anisotropy. Their stiffness is the geometric mean of three principal values that run from 1.3 to 4.8 meV Å².", "The remaining notes are on the crystal's structure and ground state.", "The crystal's relaxation began in space group P2_1/m with 18 atoms in the primitive cell, and didn't keep that symmetry.", "The magnetic order is undecided, since the lowest states are too close to rank with confidence."]}, "run_times": {"this_property": ["r²SCAN+U single point, 16 runs (spin-polarised): from 15 s to 35 s (both of those: 36 atoms, 24 k-points) on 16 vCPUs (AMD EPYC), summing to 5.9 min.", "r²SCAN+U single point (18 atoms, 40 k-points, spin-polarised): 29 s on 4 vCPUs (AMD EPYC).", "UppASD, classical Heisenberg Monte Carlo temperature scan with the model's ground state and spin waves (2 spins and 10 couplings per cell, supercells of some thousands of spins): 24 s on 16 vCPUs (AMD EPYC).", "Together these used 1.7 vCPU-hours."]}}